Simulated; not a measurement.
{"formula": "ZnAl4As4Se", "space_group": "R3m", "property": "lattice thermal conductivity", "of": {"temperature_K": 300}, "method": {"name": "the phonons' Boltzmann equation with three-phonon, four-phonon and isotope scattering, and wave-like tunnelling between branches, on forces from r²SCAN", "program": "The DFT code, phono3py 4.13 and FourPhonon 1.3, with our own scripts for the force constants", "known_error": "In our test of r²SCAN near 300 K on 44 crystals that are bonded in three dimensions, it lay typically 13% above single crystals' measured values and 50% above polycrystals', and one in ten was off by a factor of 2."}, "notes": ["The crystal is taken as perfectly ordered, and any mixing of its elements on one kind of site, as in a solid solution, would usually lower the conductivity, and greatly if their masses differ widely.", "The conductivity is a mean over directions, for the perfect lattice as it is at 0 K, whether or not that survives to this temperature.", "The force constants were fitted to the forces in 142 randomly displaced supercells, with Born charges found by perturbation theory with r²SCAN.", "The strongest bonds set the cubic forces' share, which says little of a loosely held atom.", "The carriers' medians are weighted by the heat that each mode carries, and that of the free path needn't be the product of the other two. These medians follow whichever modes still carry the heat, so more scattering can raise them.", "Branches are counted from the lowest at each wavevector.", "The phonons' mesh has 867 wavevectors, and a listed mode's share of the heat is that of all its equivalent wavevectors together. The modes nearest Γ also stand for the longer waves that the mesh misses, so their shares, and those of the lowest frequencies, depend on the mesh.", "The grains' walls are taken to scatter every phonon. The values by axis within one grain have the bulk crystal's tunnelling.", "An element's sites are numbered in the order in which the structure lists them.", "Wavevectors q are in the reciprocal axes of the conventional cell.", "The remaining notes are on the crystal's structure and ground state.", "The gap in r²SCAN is typically 20 to 30% too narrow, by our tests."], "structure": {"cell": {"a": 4.014, "c": 49.143}, "sites": [["Zn", "3a", 0, 0, 0], ["Al", "3a", 0, 0, 0.1986], ["Al", "3a", 0, 0, 0.3984], ["Al", "3a", 0, 0, 0.5984], ["Al", "3a", 0, 0, 0.7985], ["As", "3a", 0, 0, 0.0488], ["As", "3a", 0, 0, 0.2489], ["As", "3a", 0, 0, 0.4488], ["As", "3a", 0, 0, 0.8488], ["Se", "3a", 0, 0, 0.6476]], "relaxed_in": "r²SCAN", "starting_structure": "a calculated one, made by putting other elements into a structure from the Materials Project or the Crystallography Open Database and relaxing it with the learned potential PET-OMat"}, "values": {"conductivity_W_per_m_K": 24, "conductivity_by_axis_W_per_m_K": {"a": 28, "b": 28, "c": 15}, "isotopically_pure_conductivity_W_per_m_K": 24, "conductivity_in_100_nm_grains_W_per_m_K": 10, "conductivity_by_axis_within_one_100_nm_grain_W_per_m_K": {"a": 14, "b": 14, "c": 4.2}, "frequency_below_which_heat_is_carried_in_100_nm_grains_cm-1": {"50%": 97, "90%": 153}, "percent_of_heat_by_the_lowest_three_branches_in_100_nm_grains": 23, "lattice_thermal_diffusivity_mm2_per_s": 15, "isochoric_heat_capacity_MJ_per_m3_K": 1.62, "heat_carriers": {"median_free_path_nm": 110, "median_speed_km_per_s": 2.7, "median_lifetime_ps": 42, "percent_of_heat_capacity_that_carries_half_the_heat": 2.0}, "frequency_below_which_heat_is_carried_cm-1": {"50%": 72, "90%": 130}, "percent_of_heat_by_frequency_cm-1": {"0 to 20": 8, "20 to 40": 19, "40 to 60": 16, "60 to 80": 12, "80 to 100": 16, "100 to 120": 15, "120 to 140": 7, "140 to 160": 3, "over 160": 4}, "percent_of_heat_by_branch": {"1": 16, "2": 16, "3": 9, "4": 6, "5": 10, "6": 5, "7 to 30": 37}, "modes_that_carry_the_most_heat": [{"branch": 2, "at": "q = (1/17, 0, 0)", "equivalent_wavevectors": 6, "frequency_cm-1": 19, "speed_km_per_s": 3.3, "lifetime_ps": 380, "percent_of_heat": 3.5}, {"branch": 3, "at": "q = (1/17, 0, 0)", "equivalent_wavevectors": 6, "frequency_cm-1": 33, "speed_km_per_s": 5.5, "lifetime_ps": 120, "percent_of_heat": 3.2}, {"branch": 5, "at": "q = (0, 0, 1)", "equivalent_wavevectors": 2, "frequency_cm-1": 41, "speed_km_per_s": 5.9, "lifetime_ps": 200, "percent_of_heat": 2.9}, {"branch": 1, "at": "q = (1/17, 0, 0)", "equivalent_wavevectors": 6, "frequency_cm-1": 17, "speed_km_per_s": 3.1, "lifetime_ps": 330, "percent_of_heat": 2.6}, {"branch": 1, "at": "q = (1/17, 0, 1)", "equivalent_wavevectors": 6, "frequency_cm-1": 29, "speed_km_per_s": 3.2, "lifetime_ps": 270, "percent_of_heat": 2.6}, {"branch": 5, "at": "q = (0, 1/17, 1)", "equivalent_wavevectors": 6, "frequency_cm-1": 50, "speed_km_per_s": 5.2, "lifetime_ps": 98, "percent_of_heat": 2.4}, {"branch": 2, "at": "q = (1/17, 1/17, 1)", "equivalent_wavevectors": 12, "frequency_cm-1": 38, "speed_km_per_s": 3.0, "lifetime_ps": 140, "percent_of_heat": 1.7}, {"branch": 1, "at": "q = (0, 1/17, 1)", "equivalent_wavevectors": 6, "frequency_cm-1": 23, "speed_km_per_s": 2.5, "lifetime_ps": 260, "percent_of_heat": 1.5}], "heat_capacity_weighted_anharmonic_linewidth_percent_of_frequency": 0.53, "cubic_forces_at_classical_thermal_displacements_percent_of_harmonic": 16, "four_phonon_percent_of_heat_carrying_phonons_scattering": 12, "tunnelling_percent_of_conductivity": 0}, "ground_state": {"method": "r²SCAN", "program": "dft", "energy_above_hull_meV_per_atom": 4, "magnetic_order": "none"}, "notes_on_the_results": {"notes": ["The conductivity would be 15% higher without four-phonon scattering, and 1% lower in the relaxation-time approximation.", "Our own correction for the longest sound waves, which phono3py's mesh samples poorly, gives 10% of the conductivity.", "By the fitted force constants, the lowest optical mode at Γ is 48 cm⁻¹, moving the atoms mostly perpendicular to c, with 31% of its kinetic energy on Zn, 29% on As (16% on As3 and 13% on As4), 29% on Se and 11% on Al; and the lowest mode of the waves that double the cell, at q = (0, 0, 3/2), is 28 cm⁻¹, moving the atoms mostly perpendicular to c, with 33% of its kinetic energy on As (19% on As2), 29% on Se, 26% on Zn and 12% on Al. Under 40 cm⁻¹ the fit can be off by tens of cm⁻¹, and can hide a weak instability.", "A separate calculation of its harmonic spectrum, by frozen waves, found no imaginary mode at its own wavevectors."]}, "run_times": {"this_property": ["Drawing of randomly displaced supercells: 2 s on 4 vCPUs (Intel Xeon).", "r²SCAN single point, 114 runs: from 14 s (30 atoms, 8 k-points) to 86 s (50 atoms, 4 k-points) on 4 vCPUs, summing to 54 min.", "r²SCAN single point, 32 runs: from 11 s (40 atoms, 8 k-points) to 32 s (50 atoms, 24 k-points) on 16 vCPUs (AMD EPYC), summing to 8.4 min.", "r²SCAN DFPT permittivity and Born charges with their ground state (10 atoms, 100 k-points, further k-points of its own for the field's response): 44 s on 16 vCPUs (AMD EPYC).", "phono3py and FourPhonon, phonon Boltzmann transport with three-phonon scattering and randomly sampled four-phonon processes, after a fit of force constants to given forces (10 atoms, 867 three-phonon q-points): 2.3 min on 16 vCPUs (AMD EPYC).", "Together these used 6.6 vCPU-hours."]}}